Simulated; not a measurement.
{"formula": "Ti2Nb", "space_group": "P2_1/m", "property": "Bader charges", "method": {"name": "r²SCAN, with Bader's analysis of the density", "program": "our DFT code", "known_error": "In our tests on over 100 crystals, our DFT code's and VASP's mean charges of an element differed by 0.01 e in the median, and by about 0.3 e at most, in perchlorates, where our DFT code's match a calculation with all the electrons."}, "notes": ["Sites are numbered by element in the order of the structure's list, and are given only where an element's atoms differ by 0.05 e or more.", "A Bader charge is not an oxidation state: in a salt it's usually smaller, and in an alloy it also counts how the atoms share the space.", "Our own script averages the atoms' charges, and gives any maximum of the density on a bond between two like atoms of a non-metal or metalloid to those atoms.", "Electrons between the atoms, as in an electride, count as an atom's unless the density has a maximum there."], "caution": "The crystal's structure or ground state is in some doubt; see the notes after the results.", "values": {"mean_charges_e": {"Ti": 0.44, "Nb": -0.88}, "charges_of_unlike_sites_e": {"Ti1": 0.63, "Ti2": 0.66, "Ti3": 0.54, "Ti4": 0.03, "Ti5": 0.09, "Ti6": 0.38, "Ti7": 0.57, "Ti8": 0.64, "Nb1": -0.69, "Nb2": -0.85, "Nb3": -1.11, "Nb4": -0.88}, "mean_basin_volumes_Å3": {"Ti": 14.8, "Nb": 23.0}}, "structure": {"cell": {"a": 8.447, "b": 4.555, "c": 11.49, "beta": 107.91}, "sites": [["Ti", "2e", 0.0722, 0.25, 0.4668], ["Ti", "2e", 0.0776, 0.25, 0.9721], ["Ti", "2e", 0.4037, 0.25, 0.8664], ["Ti", "2e", 0.4092, 0.25, 0.36], ["Ti", "2e", 0.4072, 0.25, 0.614], ["Ti", "2e", 0.4144, 0.25, 0.1123], ["Ti", "2e", 0.7319, 0.25, 0.5564], ["Ti", "2e", 0.7341, 0.25, 0.8086], ["Nb", "2e", 0.0706, 0.25, 0.718], ["Nb", "2e", 0.0803, 0.25, 0.2246], ["Nb", "2e", 0.7443, 0.25, 0.0592], ["Nb", "2e", 0.7454, 0.25, 0.3119]], "relaxed_in": "r²SCAN", "starting_structure": "a calculated one from the Open Quantum Materials Database"}, "ground_state": {"method": "r²SCAN", "program": "our DFT code", "energy_above_hull_meV_per_atom": 60, "magnetic_order": "ferrimagnetic", "kind_of_order_is_decided_in_this_method": false}, "notes_on_the_results": {"notes": ["The remaining notes are on the crystal's structure and ground state.", "DFT often gives a metal weak moments that the real one lacks, so this one's may not be real."]}, "run_times": {"this_property": ["Our DFT code, r²SCAN single point with Bader charges (24 atoms, 216 k-points, spin-polarised): 5.0 min on 16 vCPUs (Intel Xeon)."]}}